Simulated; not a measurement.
{"material": "amorphous Si₅₁Ca₃₁P₁₈ oxide", "nominal_atomic_percent": {"Ca": 11.15, "O": 64.03, "P": 6.47, "Si": 18.35}, "how_its_cells_were_made": "The learned potential PET-MAD-S 1.6 cooled 6 melts of about 99 atoms (starting temperature 3600 to 4200 K) at 78 to 93 K/ps, with its pressure corrected to DFT's, to 45% of their starting temperature, and then to 300 K in a few ps. VASP, in r²SCAN+rVV10 without spin, then relaxed each glass's atoms and volume at 0 K. Springs kept the hot anions from pairing. So fast a quench leaves more disorder than a real glass has, and the composition may really crystallise or unmix.", "cell": "Number 3 of 6. One cell's values scatter about the glass's.", "atoms_in_the_cell": {"Ca": 11, "O": 62, "P": 6, "Si": 18}, "structure": {"method": "A learned potential's quench, last relaxed in r²SCAN+rVV10 by our DFT code.", "cubic_cell_side_angstrom": 11.103, "positions_angstrom": {"Ca": [[3.89, 2.3, 3.55], [1.54, 8.33, 10.06], [3.41, 6.98, 4.54], [3.41, 5.04, 8.35], [6.73, 0.39, 5.35], [6.46, 8.38, 6.18], [9.31, 6.96, 10.52], [0.67, 2.42, 7.47], [10.62, 7.55, 3.28], [9.33, 1.49, 1.36], [1.59, 10.2, 6.31]], "O": [[8.24, 3.22, 8.81], [3.29, 4.56, 3.94], [5.01, 7.74, 2.72], [7.07, 0.86, 9.28], [6.57, 10.32, 7.31], [3.33, 3.92, 10.75], [7.54, 5.55, 6.57], [6.01, 9.81, 1.51], [3.59, 8.87, 5.88], [8.36, 8.86, 0.56], [1.32, 10.37, 2.22], [8.82, 3.83, 11.1], [4.52, 1.78, 1.05], [1.28, 4.77, 7.72], [5.2, 4.29, 6.66], [0.39, 7.39, 6.76], [6.61, 5.69, 2.29], [2.82, 1.47, 10.14], [2.64, 6.33, 10.16], [9.91, 10.81, 0.14], [0.26, 9.61, 4.44], [9.75, 5.99, 1.46], [2.27, 0.75, 7.72], [4.24, 5.81, 1.19], [3.08, 6.68, 6.89], [2.09, 3.12, 5.62], [10.79, 8.41, 0.59], [8.9, 7.6, 7.01], [8.76, 10.87, 5.26], [8.43, 3.81, 2.51], [5.87, 3.14, 2.44], [6.72, 4.19, 4.54], [10.61, 2.87, 9.54], [7.05, 1.35, 1.2], [4.95, 8.0, 7.87], [3.68, 9.96, 2.87], [6.5, 9.54, 9.94], [6.26, 7.44, 0.4], [4.6, 11.07, 8.96], [5.97, 9.74, 4.21], [10.16, 5.22, 6.43], [6.75, 2.16, 7.02], [6.08, 3.4, 11.0], [9.79, 9.69, 2.42], [10.66, 0.99, 3.01], [0.08, 0.86, 6.04], [9.65, 5.24, 9.24], [2.79, 9.0, 0.72], [4.83, 1.85, 5.43], [10.41, 9.82, 7.15], [0.96, 3.8, 3.52], [9.01, 6.67, 4.52], [10.75, 3.45, 1.43], [1.34, 5.58, 5.16], [4.24, 2.44, 8.08], [2.52, 8.84, 8.12], [1.71, 5.11, 1.32], [9.13, 1.07, 7.55], [2.18, 2.52, 1.52], [5.51, 6.52, 5.19], [10.54, 8.08, 9.1], [2.01, 8.01, 2.93]], "P": [[9.79, 9.52, 0.86], [1.97, 4.23, 4.64], [3.56, 8.12, 7.26], [6.02, 2.41, 0.97], [2.41, 9.26, 2.14], [9.45, 3.81, 9.61]], "Si": [[1.14, 3.73, 1.91], [9.44, 4.46, 1.39], [6.2, 5.21, 5.72], [0.58, 5.76, 6.71], [2.96, 5.41, 0.29], [3.22, 2.42, 0.24], [8.93, 6.23, 6.04], [11.06, 10.6, 3.24], [10.31, 8.26, 7.55], [5.23, 9.36, 2.89], [7.84, 1.77, 8.19], [5.52, 6.66, 1.62], [6.17, 10.67, 8.81], [6.71, 9.01, 0.32], [6.94, 4.28, 2.97], [5.2, 2.65, 6.77], [3.47, 1.07, 8.67], [9.83, 0.09, 6.36]]}}, "density": {"method": "The volume that VASP's r²SCAN+rVV10 gave after the learned potential's quench.", "known_error": "It was 4% from the measured density (root mean square) in 45 oxide glasses and dense films.", "g_per_cm3": 2.58}, "thermal_conductivity": {"method": "Calculated by the harmonic theory of Allen and Feldman, in r²SCAN+rVV10 without spin, by our plane-wave PAW DFT code. That relaxed the cell's atoms again at its volume, to 0.003 eV/Å, and found its force constants by perturbation theory, at 500 eV and Γ. They were interpolated to 4×4×4 wavevectors, with the long-ranged forces of the Born charges. A mode's diffusivity sums its couplings to the others by the heat flux, and we gave that sum's delta function a Gaussian's standard deviation of 1.4 meV, which is four spacings of the lower half of the modes. The modes have Bose–Einstein statistics, and the structure is frozen at every temperature. Anharmonicity, the long free paths of sound waves, any electrons' heat and a film's interfaces are left out.", "known_error": "It usually reads low, and it failed its check on films. For about 55 bulk oxide glasses at room temperature, it gave a median 0.8 of the measured value, and 0.65 to 1.1 for eight in ten. About a quarter of those were measured as diffusivities, which we multiplied by our own heat capacities. For 19 oxide and nitride films the median was 0.8 too, but that range was 0.5 to 1.6, and it predicted the changes between one laboratory's films no better than assuming none. In–Zn and In–Ga–Zn oxides read 0.45 to 0.75, and no oxide of Hf or Zr could be checked. Other temperatures are nearly unchecked, and the cold values can be much lower still, as Si₃N₄'s was at 100 K.", "at_300_k_w_per_m_k": 0.718, "along_x_y_and_z_at_300_k_w_per_m_k": [0.813, 0.649, 0.693], "by_temperature_w_per_m_k": {"100 K": 0.394, "150 K": 0.525, "200 K": 0.612, "250 K": 0.673, "300 K": 0.718, "400 K": 0.781, "500 K": 0.821, "600 K": 0.847}}, "dielectric_response": {"method": "Perturbation theory in r²SCAN+rVV10 by our DFT code, on a shifted 2×2×2 mesh, with the ions' part from the harmonic modes at Γ. One soft mode can dominate that part in a cell.", "known_error": "These weren't themselves checked against measurements. In 356 oxide cells both constants were a median 2% above those of a method in VASP, whose static constant erred by about 25% against measured oxides. That one was 1.6 to 1.8 times too high for five of nine films with much La or Zr, and only 0.4 to 0.6 of the four highest measured constants, those of Nb₂O₅, SrTa₂O₆, LaLuO₃ and a bismuth borate.", "electronic_dielectric_constant": 2.44, "static_dielectric_constant": 6.79, "mean_born_charges_e": {"Ca": 2.35, "O": -1.65, "P": 3.23, "Si": 3.18}}, "run_times": ["r²SCAN+rVV10 relaxation, perturbation theory with a field and Allen–Feldman sums in our DFT code (97 atoms): 436 s on 16 vCPUs (AMD EPYC)."]}